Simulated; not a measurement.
{"formula": "C12H17NO4", "space_group": "C2/c", "property": "Bader charges", "method": {"name": "r²SCAN+rVV10, with Bader's analysis of the density", "program": "our DFT code", "known_error": "In our tests on over 100 crystals, our DFT code's and VASP's mean charges of an element differed by 0.01 e in the median, and by about 0.3 e at most, in perchlorates, where our DFT code's match a calculation with all the electrons."}, "notes": ["Sites are numbered by element in the order of the structure's list, and are given only where an element's atoms differ by 0.05 e or more.", "A Bader charge is not an oxidation state: in a salt it's usually smaller, and in an alloy it also counts how the atoms share the space.", "Our own script averages the atoms' charges, and gives any maximum of the density on a bond between two like atoms of a non-metal or metalloid to those atoms.", "The remaining notes are on the crystal's structure and ground state.", "The gap in r²SCAN+rVV10 is typically 20 to 30% too narrow, by our tests."], "structure": {"cell": {"a": 15.38, "b": 9.029, "c": 11.36, "beta": 131.97}, "sites": [["C", "8f", 0.0181, 0.1158, 0.9373], ["C", "8f", 0.0539, 0.4458, 0.2062], ["C", "8f", 0.092, 0.2539, 0.3867], ["C", "8f", 0.0929, 0.0528, 0.6523], ["C", "8f", 0.1104, 0.0632, 0.0885], ["C", "8f", 0.1939, 0.1071, 0.8166], ["H", "4c", 0.25, 0.25, 0], ["H", "8f", 0.0149, 0.4855, 0.8933], ["H", "8f", 0.0322, 0.2047, 0.8877], ["H", "8f", 0.0501, 0.1799, 0.4111], ["H", "8f", 0.0923, 0.3752, 0.1735], ["H", "8f", 0.1203, 0.4858, 0.8081], ["H", "8f", 0.133, 0.1901, 0.3536], ["H", "8f", 0.1548, 0.3253, 0.4878], ["H", "8f", 0.1971, 0.1108, 0.1583], ["O", "8f", 0.1733, 0.2237, 0.8602], ["O", "8f", 0.2118, 0.46, 0.1003], ["N", "4e", 0, 0.3498, 0.25]], "relaxed_in": "r²SCAN+rVV10", "starting_structure": "a measured one from the Crystallography Open Database"}, "values": {"mean_charges_e": {"C": 0.33, "H": 0.12, "O": -1.26, "N": -1.06}, "charges_of_unlike_sites_e": {"C1": -0.05, "C2": 0.22, "C3": 0.23, "C4": -0.06, "C5": -0.06, "C6": 1.71, "H1": 0.65, "H2": 0.11, "H3": 0.11, "H4": 0.07, "H5": 0.07, "H6": 0.11, "H7": 0.05, "H8": 0.12, "H9": 0.09}, "mean_basin_volumes_Å3": {"C": 9.6, "H": 5.6, "O": 17.0, "N": 7.3}}, "ground_state": {"method": "r²SCAN+rVV10", "program": "our DFT code", "energy_above_hull_meV_per_atom": 145, "magnetic_order": "none"}, "notes_on_the_results": {"notes": ["The basins leave out 3% of the cell, where the density is under 0.001 electrons per bohr³.", "The remaining notes are on the crystal's structure and ground state.", "Its volume ends 6% smaller than in the measured structure from which it began. The calculation leaves out thermal and zero-point expansion."]}, "run_times": {"this_property": ["Our DFT code, r²SCAN+rVV10 single point with Bader charges (68 atoms, 72 k-points): 28 s on 16 vCPUs (AMD EPYC)."]}}